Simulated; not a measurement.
{"formula": "In3ZrSe6", "space_group": "P2_1/m", "property": "band gap", "method": {"name": "HSE06, without phonons or spin–orbit coupling, but for the values that name the coupling", "program": "dft", "known_error": "In our tests HSE06 closed several narrow gaps, of up to 0.3 eV, and an optical one of 0.75 eV. A zero can also be false where the real crystal has a lower symmetry."}, "notes": ["The calculation keeps the crystal's symmetry, so it could miss a gap that needs orbitals or charges to order, or atoms to pair.", "The change that spin–orbit coupling makes to the gap is from HSE06 made self-consistent with it."], "structure": {"cell": {"a": 11.723, "b": 3.908, "c": 12.571, "beta": 113.94}, "sites": [["In", "2e", 0.0743, 0.25, 0.4494], ["In", "2e", 0.6119, 0.25, 0.3047], ["In", "2e", 0.7968, 0.25, 0.7915], ["Zr", "2e", 0.3152, 0.25, 0.9823], ["Se", "2e", 0.3249, 0.25, 0.5412], ["Se", "2e", 0.3577, 0.25, 0.2355], ["Se", "2e", 0.5058, 0.25, 0.899], ["Se", "2e", 0.7564, 0.25, 0.1938], ["Se", "2e", 0.8585, 0.25, 1.0134], ["Se", "2e", 0.9596, 0.25, 0.7066]], "relaxed_in": "r²SCAN+rVV10", "starting_structure": "a calculated one from the Alexandria database"}, "values": {"band_gap_eV": 0.0, "band_gap_with_spin_orbit_eV": 0.0}, "ground_state": {"method": "r²SCAN+rVV10", "program": "dft", "energy_above_hull_meV_per_atom": 100, "band_gap_eV": 0.0, "magnetic_order": "none"}, "notes_on_the_results": {"notes": ["The valence and conduction bands overlap, by at least 0.34 eV.", "With the coupling, the valence and conduction bands overlap, by at least 0.40 eV."]}, "run_times": {"this_property": ["HSE06 single point with band energies (20 atoms, 36 k-points, bands at 10 k-points): 61 s on 32 vCPUs (Intel Xeon).", "r²SCAN+SOC single point with band energies (20 atoms, 56 k-points, with a search for the band edges over many further k-points): 2.2 min on 16 vCPUs (Intel Xeon).", "HSE06+SOC single point with band energies (20 atoms, 36 k-points, bands at 4 k-points): 26 min on 8 vCPUs (Intel Xeon).", "r²SCAN single point (20 atoms, 18 k-points): 27 s on 4 vCPUs (Intel Xeon).", "r²SCAN single point (20 atoms, 168 k-points): 48 s on 16 vCPUs (Intel Xeon).", "r²SCAN single point with band energies, 2 runs (20 atoms, 90 k-points): 41 s (bands at 68 k-points) and 61 s (bands at 156 k-points) on 16 vCPUs (Intel Xeon).", "Together these used 5.3 vCPU-hours."]}}